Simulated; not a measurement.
{"formula": "RbK2VSe4", "space_group": "I-42m", "property": "electric field gradients and quadrupole couplings", "method": {"name": "r²SCAN+rVV10", "program": "dft", "known_error": "In our tests on 74 crystals, 83 quadrupole couplings of various elements lay typically 10% from the measured ones, and within 25% four times in five, though small ones can be far off."}, "notes": ["The gradients are for atoms at rest. Vzz is the tensor's principal value of largest size. A coupling is the size of eQVzz/h, for the isotope's tabulated quadrupole moment Q (Stone, IAEA, INDC(NDS)-0833, 2021).", "The remaining notes are on the crystal's structure and ground state.", "The gap in r²SCAN+rVV10 is typically 20 to 30% too narrow, by our tests."], "values": {"sites": {"Rb": {"Vzz_1e21_V_per_m2": -6.53, "asymmetry": 0.0, "isotope": "87Rb", "quadrupole_coupling_size_MHz": 21.1, "highest_NQR_line_MHz": 10.5}, "K": {"Vzz_1e21_V_per_m2": -2.9, "asymmetry": 0.16, "isotope": "39K", "quadrupole_coupling_size_MHz": 4.23, "highest_NQR_line_MHz": 2.12}, "V": {"Vzz_1e21_V_per_m2": 0.131, "asymmetry": 0.0, "Vzz_axis": "along c", "isotope": "51V", "quadrupole_coupling_size_MHz": 0.165, "highest_NQR_line_MHz": 0.035}, "Se": {"Vzz_1e21_V_per_m2": 5.26, "asymmetry": 0.04}}}, "structure": {"cell": {"a": 7.846, "c": 8.15}, "sites": [["Rb", "2a", 0, 0, 0], ["K", "4c", 0, 0.5, 0], ["V", "2b", 0, 0, 0.5], ["Se", "8i", 0.1689, 0.1689, 0.3386]], "relaxed_in": "r²SCAN+rVV10", "starting_structure": "a calculated one from the Open Quantum Materials Database"}, "ground_state": {"method": "r²SCAN+rVV10", "program": "dft", "energy_above_hull_meV_per_atom": 54, "magnetic_order": "none"}, "notes_on_the_results": {"notes": ["By Löwdin's projections, V's d orbitals hold 3.70 electrons, and dxy + dx²−y² − (dxz + dyz)/2 − dz² is +0.01, with z along the axis of Vzz. These counts move charge from anions to cations, so they compare only between sites with like neighbours, and to about 0.03 electron. A positive imbalance makes Vzz more positive, but uneven p orbitals, which aren't counted, often outweigh it."]}, "run_times": {"this_property": ["r²SCAN+rVV10 single point with electric field gradients (8 atoms, 192 k-points): 37 s on 4 vCPUs (Intel Xeon).", "r²SCAN+rVV10 single point (8 atoms, 192 k-points): 45 s on 4 vCPUs (Intel Xeon).", "Together these used 5.5 vCPU-minutes."]}}